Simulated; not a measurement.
{"formula": "Ca8IrAu2", "space_group": "Cm", "property": "plasma frequency and Fermi velocity", "method": {"name": "r²SCAN", "program": "The DFT code and BoltzTraP2 26.3.1", "known_error": "In our tests on 28 metals, its plasma frequencies missed the measured ones by 13% in the median and were mostly too high, most of all in the magnets Fe and FeSn, at 1.7 and 2.6 times the measured."}, "notes": ["BoltzTraP2 interpolated the bands from 491 irreducible k-points. The sums over the Fermi surface are at 300 K, without spin–orbit coupling. The plasma frequency is Drude's, unscreened. All electrons are taken to have one mean free path λ, which isn't calculated. Correlations that make electrons heavier are left out."], "values": {"plasma_frequency_eV": 2.38, "rms_fermi_velocity_1e5_m_per_s": 3.8, "resistivity_times_mean_free_path_1e-16_ohm_m2": 35.5, "lowest_plasma_frequency_eV": 1.84, "highest_plasma_frequency_eV": 2.63, "resistivity_times_mean_free_path_along_best_axis_1e-16_ohm_m2": 29.9, "resistivity_times_mean_free_path_along_worst_axis_1e-16_ohm_m2": 51.7}, "structure": {"cell": {"a": 8.562, "b": 13.378, "c": 6.616, "beta": 113.83}, "sites": [["Ca", "2a", 0, 0, 0], ["Ca", "2a", 0.3188, 0, 0.6306], ["Ca", "4b", 0.1374, 0.3115, 0.7719], ["Ca", "4b", 0.3718, 0.3744, 0.3858], ["Ca", "4b", 0.4415, 0.1342, 0.1597], ["Ir", "2a", 0.6524, 0, 0.0185], ["Au", "4b", 0.195, 0.1878, 0.3683]], "relaxed_in": "r²SCAN", "starting_structure": "a calculated one from the Alexandria database"}, "ground_state": {"method": "r²SCAN", "program": "dft", "energy_above_hull_meV_per_atom": 63, "magnetic_order": "none"}, "notes_on_the_results": {"notes": ["The plasma frequency is 2.63 eV along b, 2.58 at 10° from a and 1.84 at 10° from the normal to the ab plane, with a root mean square of 2.38. On their own k-mesh, these sums have 0.47 states per eV and atom at the Fermi level.", "The resistivity times λ is 29.9 × 10⁻¹⁶ Ω m² along b, 31.4 at 16° from a and 51.7 at 16° from the normal to the ab plane, with a harmonic mean of 35.5."]}, "run_times": {"this_property": ["r²SCAN single point with band energies, 5 runs (11 atoms, 150 k-points): from 20 s (bands at 69 k-points) to 46 s (bands at 320 k-points) on 16 vCPUs (AMD EPYC), summing to 3.0 min.", "BoltzTraP2, band interpolation and Boltzmann transport, 3 runs (11 atoms): from 3 s (6 bands, 69 irreducible k-points) to 4 s (6 bands, 491 irreducible k-points) on 4 vCPUs (AMD EPYC), summing to 10 s.", "Together these used 48 vCPU-minutes."]}}